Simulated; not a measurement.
{"formula": "Sc2HfFe", "space_group": "Cmcm", "property": "magnetic ordering temperature, exchange couplings and magnons", "method": {"name": "r²SCAN linear response, with a classical Monte Carlo", "program": "The DFT code and UppASD 6.0.2"}, "notes": ["The spins are turned slightly, with all the electrons free to relax, and the energy is mapped on E = −Σ J e·e over pairs of unit vectors, so a positive J favours parallel spins.", "The Curie–Weiss temperature is much rougher than an ordering temperature, and can have the wrong sign where couplings compete.", "A coupling's neighbours are the number of such pairs that an atom of its first site has, on average.", "The values leave out spin–orbit coupling.", "The remaining notes are on the crystal's structure and ground state.", "r²SCAN puts the magnetic metals Cr, Fe and Co too low in energy beside many of their compounds, so one that has been made can seem unstable, most of all where that element is among its competing phases.", "r²SCAN can give a metal moments that are too large, or that the real one lacks, and can choose the wrong order."], "caution": "Some of these results are doubtful; see the notes after them.", "values": {"neel_temperature_K": 514, "mean_field_temperature_K": 667, "curie_weiss_temperature_K": 2.1, "model_keeps_the_order": true, "magnon_bandwidth_meV": 258, "fastest_magnon_speed_km_per_s": 80, "slowest_magnon_speed_km_per_s": 44, "mean_spins_by_hirshfeld_partitioning_μB": {"Fe": 1.67}, "chief_couplings": [{"pair": "Fe–Fe", "distance_Å": 3.41, "neighbours": 2, "spins": "parallel", "J_meV": 27.7}, {"pair": "Fe–Fe", "distance_Å": 4.59, "neighbours": 4, "spins": "opposed", "J_meV": -15.8}, {"pair": "Fe–Fe", "distance_Å": 5.79, "neighbours": 4, "spins": "parallel", "J_meV": 2.4}, {"pair": "Fe–Fe", "distance_Å": 6.66, "neighbours": 4, "spins": "opposed", "J_meV": -2.4}, {"pair": "Fe–Fe", "distance_Å": 6.78, "neighbours": 2, "spins": "opposed", "J_meV": -4.0}, {"pair": "Fe–Fe", "distance_Å": 6.81, "neighbours": 2, "spins": "parallel", "J_meV": 7.7}]}, "structure": {"cell": {"a": 3.407, "b": 11.068, "c": 8.517}, "sites": [["Sc", "8f", 0, 0.1377, 0.0628], ["Hf", "4c", 0, 0.4337, 0.25], ["Fe", "4c", 0, 0.7615, 0.25]], "relaxed_in": "r²SCAN", "starting_structure": "a calculated one from the Alexandria database"}, "ground_state": {"method": "r²SCAN", "program": "dft", "energy_above_hull_meV_per_atom": 128, "magnetic_order": "antiferromagnetic"}, "notes_on_the_results": {"notes": ["In this calculation it is a metal. The moment on Hf (0.53 μB) counts as induced, and not as a spin. Induced moments are by Hirshfeld's partitioning. The spins of Fe are given the atoms' own moments, by Hirshfeld's partitioning, since the DFT code's figure for the moment that turns with each is much smaller, or of the other sign. The magnons depend on that choice, and are rough.", "All of one atom's couplings add up to: Fe +172 meV. In such a sum each counts as positive where it favours this order. The model fades them out between 12 and 24 Å, and each sum is of the faded ones, though the chief couplings are given whole. In the model, parallel spins lie 86 meV per spin above this order, with the structure held.", "In the model this order is stable against every small turn, so no spiral, canting or other order lies lower.", "The magnons are from linear spin-wave theory without anisotropy. The higher magnons would be broadened by the electrons' spin flips.", "The response is on a k-mesh of 648 points, with a smearing of 0.1 eV.", "A metal's distant couplings converge slowly. In our test on 142 metals of up to 16 atoms, by the force theorem, a k-mesh 1.5 times as fine, with the couplings faded out by 36 Å, changed the mean-field temperature by a median 1%. It changed those stiffnesses and magnon speeds that we would give as values by a median 3%, and one in ten by over 14%, and it reversed the order's stability against small turns in 9 of the metals."]}, "run_times": {"this_property": ["r²SCAN single point (8 atoms, 96 k-points, spin-polarised, light settings): 28 s on 4 vCPUs (Intel Xeon).", "r²SCAN single point with exchange couplings (8 atoms, 648 k-points, spin-polarised): 5.8 min on 16 vCPUs (Intel Xeon).", "UppASD, classical Heisenberg Monte Carlo temperature scan with the model's ground state and spin waves (2 spins and 714 couplings per cell, supercells of some thousands of spins): 6.3 min on 2 vCPUs (Intel Xeon).", "Together these used 1.8 vCPU-hours."]}}